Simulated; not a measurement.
{"subject": "Diffusion of one Co adatom on Ta(110) with In in a quarter of its top layer", "series": ["Adatoms on Ta(110) with In in a quarter of its top layer, in which the adatom changes", "Co adatoms on Ta(110), with a solute in a quarter of its top layer, in which the solute changes"], "substrate": "The cell has In₄Ta₆₀ and one adatom, in 11.41 × 11.41 Å at 109°, and is 22.5 Å high. It was cut from the bcc crystal (a = 3.294 Å in r²SCAN+rVV10), with close-packed rows along x, and its lowest 32 atoms are held. The added element's arrangement is a chosen model, p(2×2), and wasn't compared with others, such as mixed, clustered or misfitted ones. The clean slab was relaxed in each semilocal method, also from one random shake, which found nothing lower by over 0.02 eV. No other reconstruction was tried, whatever the real face does.", "method": {"r²SCAN+rVV10": "Plane-wave PAW in the DFT code, with a cutoff of 510 eV (the middle of a smooth one), 3 × 3 k-points centred on Γ, Gaussian smearing of 0.15 eV extrapolated to zero, and a dipole correction. Spin is collinear, with a free moment. Each site and saddle is converged to 0.03 eV/Å on DFT's own forces, and each saddle's DFT curvature along its path is negative or nearly zero, unless a doubt says otherwise. Forces had an SCF tolerance of 1e-6 eV an atom, which is looser than the default. Each energy had the default, and the program's search for lower electronic states.", "PBEsol": "Converged in the same way at its own lattice constant (-0.4%), with a cutoff of 420 eV. Its points began at r²SCAN+rVV10's, and it had no search of its own for other sites or paths.", "RPBE": "Converged in the same way at its own lattice constant (+1.4%), with a cutoff of 420 eV. Its points began at r²SCAN+rVV10's, and it had no search of its own for other sites or paths.", "search": "The learned potential PET-OMat-S v1.0.0, corrected to this case's 32 r²SCAN+rVV10 points, proposed the structures. From 13 unlike places it found 2 sites and traced 4 paths between sites, and 4 exchanges with one surface atom, of which DFT followed the lowest if it came within about 0.6 eV of the hops. Every energy here is DFT's, but which sites a saddle joins, and the stability of each point in other directions, rest on that corrected potential.", "left_out": "The energies have no zero-point or thermal part, and no spin–orbit coupling. The cell is neutral, and the surface has no defects but those named."}, "known_errors": ["No measurement on a strained, capped, alloyed or partly covered metal was compared. Against 87 measured barriers on flat faces, mostly of metals, r²SCAN+rVV10's median error is 26% (0.08 eV), more often too high than too low, which misses our mark of 20%. Between cases that share an adatom or a substrate and differ by over 0.1 eV, it has the right order in 169 of 186 pairs, with a mean error of 47% of the mean difference. The measurements have errors too, and those of different laboratories sometimes differ severalfold. On the 67 that all three have, the median errors are 25% in r²SCAN+rVV10, 26% in PBEsol and 19% in RPBE.", "Against 26 measured adsorption energies of metal atoms, nearly all on metals, r²SCAN+rVV10's median error is 26% (0.53 eV; always guessing the measured median gives 15%), and it binds too strongly in 21. That misses our mark of 10%.", "A harder search from other starts, begun on another potential, was made for 24 random cases of this sort. It changed none of 31 barriers by over 0.03 eV, and 2 more had a value in only one of the searches. Rearranged structures are only met by chance, and it met one over 0.1 eV below the usual search's lowest in 1 of those cases. In one its lowest site was 1.6 eV (20%) higher.", "In 15 random cases on flat metals, two more layers with a finer k-mesh and more vacuum changed barriers by a mean of 0.01 eV (2% of their mean size) and at most 0.03 eV, and adsorption energies by a mean of 0.04 eV (1% or less of their mean size) and at most 0.14 eV. In 1 case the larger cell gave no barrier. In one more the two cells' lowest sites were unlike structures, 2.8 eV apart.", "In 11 random cases on flat metals, a wider cell changed barriers by a mean of 0.01 eV (3% of their mean size) and at most 0.07 eV, and adsorption energies by a mean of 0.04 eV (1% of their mean size) and at most 0.11 eV. In one more the two cells' lowest sites were unlike structures, 1.1 eV apart."], "meanings": "An adsorption energy is from the clean slab and the free atom, and is negative where the atom binds. A barrier for hopping is the highest saddle on the lowest route that was found from the adatom's lowest site to a copy of it, less that site's energy. A structure counts as rearranged, and not as a site, if an atom of the slab has left its place, or if the adatom lies over 2 Å below where it would touch the slab from above (by covalent radii). In an exchange the adatom takes a surface atom's place, and that atom becomes the adatom. Its barrier also counts from the lowest site.", "energies_eV": {"barrier for hopping, in the easiest direction": {"r²SCAN+rVV10": 1.01, "PBEsol": 1.445, "RPBE": 1.271}, "barrier for exchange with a surface atom": {"r²SCAN+rVV10": 0.907, "PBEsol": 0.775, "RPBE": 0.752}, "adsorption energy": {"r²SCAN+rVV10": -4.258, "PBEsol": -5.323, "RPBE": -4.073}}, "agreement_between_methods": ["The barrier for hopping spans 0.435 eV among these 3 methods, or 35% of their mean size.", "The adsorption energy spans 1.250 eV among these 3 methods, or 27% of their mean size.", "Of the easiest hop and exchange, exchange is lower in r²SCAN+rVV10, PBEsol and RPBE.", "They agree on the sign of each energy that more than one of them gives."], "rates_per_second": {"about": "At 25, 100, 250 and 400 °C, for crossing one copy of that saddle from the site that its barrier counts from, by transition-state theory with no tunnelling or recrossing. Every method takes r²SCAN+rVV10's prefactors, which treat the adatom alone, on a held slab, as a quantum harmonic oscillator. The prefactors haven't been checked against measurements, and an error of 0.1 eV in a barrier changes a rate 49-fold at 25 °C and 5.6-fold at 400 °C.", "hopping, in the easiest direction": {"prefactor": "3.7e12, 3.7e12, 3.7e12, 3.7e12 (from vibrations of 3.1, 4.1 and 5.5 THz at the site, and 3.5 and 5.5 THz across the saddle)", "r²SCAN+rVV10": "3.1e-5, 8.4e-2, 6.8e2, 1.0e5", "PBEsol": "1.4e-12, 1.1e-7, 4.4e-2, 5.6e1", "RPBE": "1.2e-9, 2.5e-5, 2.1e0, 1.1e3", "fastest_over_slowest": "2.3e7, 7.5e5, 1.6e4, 1.8e3"}, "exchange with a surface atom": {"prefactor": "3.7e12, 3.7e12, 3.7e12, 3.7e12 (assumed to be that for hopping in the easiest direction, so these rates may be tenfold off or more)", "r²SCAN+rVV10": "1.7e-3, 2.1e0, 6.7e3, 5.9e5", "PBEsol": "2.9e-1, 1.3e2, 1.3e5, 5.8e6", "RPBE": "7.2e-1, 2.6e2, 2.1e5, 8.6e6", "fastest_over_slowest": "4.2e2, 1.2e2, 31, 14"}}, "routes_in_r²SCAN+rVV10": {"barrier for hopping, in the easiest direction": "Routes of this height span the whole plane. On the corrected potential one of them has 2 moves, of 2.5 and 3.2 Å, and advances by (-5.7, 0.0) Å.", "barrier for exchange with a surface atom": "On the corrected potential the In atom that is pushed out ends 2.8 Å from where the adatom was."}, "sites_and_saddles_in_r²SCAN+rVV10": {"lowest site": {"place": "0.3 Å from a long bridge (the lattice's own site)", "nearest_neighbours_A": "2 Ta at 2.44, 1 Ta at 2.58", "height_over_the_clean_slab's_outermost_atom_A": 1.22, "most_displaced_atom_of_the_slab": "In, by 0.10 Å", "adatom's_Bader_charge_e": -0.55, "adatom's_Hirshfeld_moment_muB": 1.65, "cell's_moment_muB": 1.55, "change_in_the_work_function_eV": -0.15, "atoms_around_the_adatom_A": "Co 0.00 0.00 0.00; Ta -1.19 -1.20 -1.76; Ta 0.73 1.53 -1.76; Ta 1.68 -1.19 -1.56; In -2.14 1.51 -1.12; Ta -0.22 0.15 -3.97; In -0.23 -3.90 -1.22; In 3.60 1.51 -1.23"}, "saddle of the hop": {"energy_over_the_lowest_site_eV": 1.01, "place": "0.5 Å from a short bridge", "nearest_neighbours_A": "1 Ta at 2.37", "height_over_the_clean_slab's_outermost_atom_A": 1.55, "most_displaced_atom_of_the_slab": "In, by 0.13 Å", "adatom's_Bader_charge_e": -0.2, "adatom's_Hirshfeld_moment_muB": 2.03, "cell's_moment_muB": 1.83, "change_in_the_work_function_eV": -0.23, "adatom's_rough_share_of_the_motion_along_the_path": 0.95, "atoms_around_the_adatom_A": "Co 0.00 0.00 0.00; Ta 0.35 -0.87 -2.18; In -0.67 1.93 -1.62; Ta -2.45 -0.80 -1.87; Ta 2.22 1.84 -2.07; Ta 3.19 -0.82 -1.90; In 1.30 -3.52 -1.51"}, "saddle of the exchange": {"energy_over_the_lowest_site_eV": 0.907, "nearest_neighbours_A": "2 Ta at 2.39, 1 Ta at 2.41, 1 In at 2.50", "height_over_the_clean_slab's_outermost_atom_A": 0.45, "most_displaced_atom_of_the_slab": "In, by 1.59 Å, with its neighbours 1 Co at 2.50, 1 Ta at 2.88, 1 Ta at 2.90, 1 Ta at 2.91 Å", "adatom's_Bader_charge_e": -0.82, "adatom's_Hirshfeld_moment_muB": 1.12, "cell's_moment_muB": 1.19, "change_in_the_work_function_eV": 0.03, "adatom's_rough_share_of_the_motion_along_the_path": 0.72, "atoms_around_the_adatom_A": "Co 0.00 0.00 0.00; Ta -1.91 1.06 -0.98; Ta 1.63 -1.45 -0.98; Ta -1.30 -1.84 -0.85; In 1.38 1.95 0.75; Ta -0.16 -0.23 -3.01; Ta 3.55 1.14 -1.01; Ta -0.11 3.72 -1.01"}, "end of the exchange": {"nearest_neighbours_A": "1 Ta at 2.48, 1 In at 2.51, 1 Ta at 2.55, 1 Ta at 2.58, 1 Ta at 2.59, 2 Ta at 2.84", "height_over_the_clean_slab's_outermost_atom_A": -0.81, "most_displaced_atom_of_the_slab": "In, by 1.76 Å, with its neighbours 1 Co at 2.51, 1 Ta at 2.97, 2 Ta at 3.04 Å", "place": "in the place of the atom that it pushed out", "adatom's_Bader_charge_e": -1.01, "adatom's_Hirshfeld_moment_muB": 1.2, "cell's_moment_muB": 1.45, "change_in_the_work_function_eV": -0.06, "atoms_around_the_adatom_A": "Co 0.00 0.00 0.00; Ta -0.92 -1.30 -1.91; In 0.63 0.90 2.26; Ta 1.01 1.43 -1.86; Ta 0.92 -2.39 0.32; Ta -2.57 0.07 0.32; Ta 2.82 0.10 0.30; Ta -0.85 2.70 0.30; Ta 1.98 -1.28 -1.93; Ta -1.86 1.44 -1.93; Ta -1.88 -2.66 0.39; Ta 2.00 2.82 0.44"}, "other site 1": {"energy_over_the_lowest_site_eV": 0.252, "place": "0.2 Å from a long bridge (the lattice's own site)", "nearest_neighbours_A": "1 Ta at 2.39, 1 In at 2.52, 2 Ta at 2.57", "height_over_the_clean_slab's_outermost_atom_A": 1.08, "most_displaced_atom_of_the_slab": "In, by 0.56 Å", "adatom's_Bader_charge_e": -0.55, "adatom's_Hirshfeld_moment_muB": 1.64, "cell's_moment_muB": 1.54, "change_in_the_work_function_eV": -0.04, "atoms_around_the_adatom_A": "Co 0.00 0.00 0.00; Ta 1.04 1.47 -1.56; In -1.37 -1.93 -0.88; Ta -1.81 0.96 -1.55; Ta 1.51 -1.39 -1.55; Ta -0.11 -0.16 -3.70"}}, "clean_surface": {"work_function_eV": {"r²SCAN+rVV10": 4.57, "PBEsol": 4.52, "RPBE": 4.28}, "top_layer's_d_band_centre_from_the_Fermi_level_eV": {"r²SCAN+rVV10": {"Ta": 1.18}}}, "free_atom": {"moment_muB": {"r²SCAN+rVV10": 3.0, "PBEsol": 3.0, "RPBE": 3.0}}, "notes_on_the_results": {"doubts": ["The methods give the adatom unlike spins at its lowest site, with 1.6 μB in r²SCAN+rVV10, 0.0 μB in PBEsol and 0.2 μB in RPBE."]}, "run_times": ["r²SCAN+rVV10 relaxation of a bulk metal in the DFT code (1 atoms): 12 s on 8 vCPUs (AMD EPYC).", "r²SCAN+rVV10 relaxation of a clean slab (64 atoms): 831 s on 16 vCPUs (AMD EPYC).", "search for sites and paths on the learned potential PET-OMat-S v1.0.0 (65 atoms): 191 s on 8 vCPUs (AMD EPYC).", "r²SCAN+rVV10 single points that steer the search in the DFT code, 8 runs (65 atoms): 625 to 2,278 s each on 16 vCPUs (AMD EPYC, AMD EPYC 9755, Intel Xeon, Intel Xeon 6975P-C).", "search for sites and paths on the learned potential PET-OMat-S v1.0.0, corrected to the DFT points so far, 3 runs (65 atoms): 261 to 340 s each on 8 vCPUs (AMD EPYC).", "r²SCAN+rVV10 points that settle a minimum, and its search for lower states, in the DFT code, 3 runs (65 atoms): 1,254 to 2,671 s each on 16 vCPUs (AMD EPYC, Intel Xeon).", "convergence of a site or saddle in the DFT code, with no result as it ran out of memory, 2 runs: 1,757 to 2,383 s each on 16 vCPUs (AMD EPYC, Intel Xeon 6975P-C).", "r²SCAN+rVV10 points that settle a saddle, and its search for lower states, in the DFT code, 2 runs (65 atoms): 2,192 to 2,438 s each on 32 vCPUs (AMD EPYC 9755).", "r²SCAN+rVV10 single point of a clean slab, with the search for lower states, in the DFT code (64 atoms): 1,335 s on 16 vCPUs (Intel Xeon).", "r²SCAN+rVV10 states of a free atom in the DFT code (1 atoms): 152 s on 8 vCPUs (AMD EPYC).", "r²SCAN+rVV10 single points for the adatom's vibrations in the DFT code, 2 runs (65 atoms): 2,667 to 4,832 s each on 16 vCPUs (AMD EPYC, Intel Xeon).", "PBEsol relaxation of a bulk metal in the DFT code (1 atoms): 8 s on 8 vCPUs (AMD EPYC).", "PBEsol relaxation of a clean slab, 2 runs (64 atoms): 64 to 1,474 s each on 16 vCPUs (Intel Xeon).", "PBEsol single point of a clean slab, with the search for lower states, in the DFT code (64 atoms): 569 s on 16 vCPUs (Intel Xeon).", "PBEsol states of a free atom in the DFT code (1 atoms): 26 s on 8 vCPUs (AMD EPYC).", "PBEsol points that settle a minimum, and its search for lower states, in the DFT code, 2 runs (65 atoms): 724 to 1,741 s each on 16 vCPUs (AMD EPYC, AMD EPYC 9755).", "PBEsol points that settle a saddle, and its search for lower states, in the DFT code, 2 runs (65 atoms): 1,313 to 2,230 s each on 16 vCPUs (Intel Xeon).", "RPBE relaxation of a bulk metal in the DFT code (1 atoms): 9 s on 8 vCPUs (AMD EPYC).", "RPBE relaxation of a clean slab, 2 runs (64 atoms): 52 to 456 s each on 16 vCPUs (AMD EPYC).", "RPBE single point of a clean slab, with the search for lower states, in the DFT code (64 atoms): 601 s on 16 vCPUs (Intel Xeon).", "RPBE states of a free atom in the DFT code (1 atoms): 30 s on 8 vCPUs (AMD EPYC).", "RPBE points that settle a minimum, and its search for lower states, in the DFT code, 2 runs (65 atoms): 990 to 1,039 s each on 16 vCPUs (AMD EPYC, Intel Xeon).", "RPBE points that settle a saddle, and its search for lower states, in the DFT code, 2 runs (65 atoms): 1,178 to 4,283 s each on 16 vCPUs (Intel Xeon)."]}